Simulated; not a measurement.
{"formula": "Sr3CoMn2O9", "space_group": "C2/m", "property": "orbital make-up of the electronic states", "method": {"name": "r²SCAN+U (U = 2.3 eV on Co and 1.7 eV on Mn), with Löwdin's projections of the states", "program": "our DFT code", "known_error": "In our tests on eleven compounds of Cr to Ni, VASP's U, which acts on other orbitals than our DFT code's, gave the d states 1 to 9 points more of the valence edge, in one made the lowest empty state another band's, and moved the d states' centre up by up to 0.4 eV and the anion's p down by up to 0.6 in the five where those were compared, while another choice of orbitals often changes a share by 10 to 60% of itself."}, "notes": ["Our DFT code projects the states on free atoms' orbitals, made orthogonal by Löwdin's method, and our own script averages over energy, so counts and shares are approximate.", "A shell's centre is the mean energy of the middle 80% of its filled states, over all its element's atoms, and its marks are the means around their 10% and 90% points. Its count includes its share of the bonds, so a formally empty shell has one too.", "What a shell has below the lowest energy that is counted, as in the 2s bands of N, O and F, is left out, so its count can be short.", "Energies are from the Fermi level, and states are counted down to −12 eV. A shell may have gaps between its marks, so its centre is a mean and needn't be a level. Weight in a distant band can pull a mark far out, and the centre too.", "The U lowers the filled states of the shell that it acts on and raises the empty ones, so these figures depend on its size.", "Densities of states are of both spins, and are converged to about 5%, except beside narrow peaks and in dips. Those at the Fermi level are averaged over about 0.1 eV, so beside a steep edge they take in its tail.", "The rest of the states lies in shells that aren't named, such as most elements' outer s, or in no orbital, as between the atoms. Most metals' empty p shells aren't projected on, so their neighbours' counts and shares take in part of that weight.", "The empty d shell of Sr is projected on for the shares, and not for the counts.", "The d shell of Sr is wide enough to take in part of the neighbours' states, so its weight at the Fermi level can be too high.", "The remaining notes are on the crystal's structure and ground state.", "r²SCAN+U can choose the wrong magnetic order, or give one to a crystal that really has none.", "With a U, an order of the d orbitals can distort a crystal far more than it really does."], "caution": "The crystal's structure or ground state is in some doubt; see the notes after the results.", "structure": {"cell": {"a": 9.447, "b": 5.399, "c": 6.674, "beta": 90.36}, "sites": [["Sr", "2a", 0, 0, 0], ["Sr", "4i", 0.3333, 0, 0.6666], ["Co", "2c", 0, 0, 0.5], ["Mn", "4i", 0.3333, 0, 0.1673], ["O", "2b", 0, 0.5, 0], ["O", "4e", 0.25, 0.25, 0], ["O", "4i", 0.1728, 0, 0.328], ["O", "8j", 0.0839, 0.2533, 0.6712]], "relaxed_in": "r²SCAN+U (U = 2.3 eV on Co and 1.7 eV on Mn)", "starting_structure": "a calculated one from the Alexandria database"}, "values": {"filled_shells": {"Co 3d": {"electrons_per_atom": 6.8, "centre_eV": -4.85, "lower_mark_eV": -6.8, "upper_mark_eV": -1.2}, "Mn 3d": {"electrons_per_atom": 4.8, "centre_eV": -3.8, "lower_mark_eV": -5.4, "upper_mark_eV": -0.9}, "O 2p": {"electrons_per_atom": 5.1, "centre_eV": -2.34, "lower_mark_eV": -5.0, "upper_mark_eV": -0.5}}, "states_at_the_fermi_level_per_eV_per_atom": 0.25, "mean_states_per_eV_per_atom_in_ranges_from_the_fermi_level": {"−1.5 to 0 eV": 0.97, "−0.3 to 0 eV": 0.35, "0 to 0.3 eV": 0.2, "0 to 1.5 eV": 0.094}, "shares_at_the_fermi_level_percent": {"O 2p": 92, "Co 3d": 5, "Sr 4d": 2, "the rest": 1}, "states_at_the_fermi_level_per_eV_per_atom_of_its_element": {"Sr 4d": 0.028, "Co 3d": 0.18, "Mn 3d": 0.008, "O 2p": 0.38}}, "ground_state": {"method": "r²SCAN+U", "program": "our DFT code", "energy_above_hull_meV_per_atom": 49, "magnetic_order": "ferromagnetic", "kind_of_order_is_decided_in_this_method": false}, "notes_on_the_results": {"notes": ["Within 1.5 eV of the Fermi level the density of states, per eV and atom and averaged over about 0.1 eV, is highest (1.45) at −0.85 eV. It stays above half of that from −1.93 to −0.33 eV, which reaches beyond those 1.5 eV. Unaveraged, it is under 0.002, as in a gap or a very light band, from about +0.38 to +0.98 eV.", "The remaining notes are on the crystal's structure and ground state.", "The crystal's structure is within 0.1 Å of space group P-3m1.", "The crystal's relaxation began in space group P-3m1 with 15 atoms in the primitive cell, and didn't keep that symmetry.", "The electrons with a U may settle in several states, and this is the lowest that a search found in this cell.", "The ground state's Fermi level lies about 0.4 eV below a gap of about 0.6 eV, with 1 hole between them for every 15 atoms.", "The crystal comes out as a metal with its U, which suits insulators: a U favours moments, and an order of charges or orbitals that would open a gap can be missed."]}, "run_times": {"this_property": ["Our DFT code, r²SCAN+U single point with density of states, 2 runs (15 atoms, 384 k-points, 1,960-point k-mesh for the density of states, spin-polarised): 2.0 to 2.1 min each on 16 vCPUs (AMD EPYC).", "Of these, the runs added for the analysis of the shells (methods run: r²SCAN+U) used 34 vCPU-minutes.", "Of these, the runs added for the analysis of the Fermi level (methods run: r²SCAN+U) used 32 vCPU-minutes.", "A calculation may also rest on runs that weren't added for it."]}}